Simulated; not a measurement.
{"formula": "YSeF", "space_group": "Cmcm", "property": "orbital make-up of the electronic states", "method": {"name": "r²SCAN, with Löwdin's projections of the states", "program": "our DFT code", "known_error": "In our tests on 61 crystals, our DFT code and VASP agreed within 0.05 eV on a centre and 1 point on a share nine times in ten, but another choice of orbitals often changes a share by 10 to 60% of itself, and typically moves a centre by 0.1 eV, or by 0.3 for an early metal's d and 0.7 for a metal's p."}, "notes": ["Our DFT code projects the states on free atoms' orbitals, made orthogonal by Löwdin's method, and our own script averages over energy, so counts and shares are approximate.", "A shell's centre is the mean energy of the middle 80% of its filled states, over all its element's atoms, and its marks are the means around their 10% and 90% points. Its count includes its share of the bonds, so a formally empty shell has one too.", "What a shell has below the lowest energy that is counted, as in the 2s bands of N, O and F, is left out, so its count can be short.", "Energies are from the valence-band top, and states are counted down to −12 eV. A shell may have gaps between its marks, so its centre is a mean and needn't be a level. Weight in a distant band can pull a mark far out, and the centre too.", "The shares of the highest filled and the lowest empty state are means over any states that are degenerate with them. Those within 0.3 eV can differ, since a flatter band nearby can outweigh that state.", "The rest of the states lies in shells that aren't named, such as most elements' outer s, or in no orbital, as between the atoms. Most metals' empty p shells aren't projected on, so their neighbours' counts and shares take in part of that weight.", "The d shell of Y is wide enough to take in part of the neighbours' states, so its weight in the filled states can be too high.", "These states are calculated without spin–orbit coupling, which would split Se 4p.", "The remaining notes are on the crystal's structure and ground state.", "The gap in r²SCAN is typically 20 to 30% too narrow, by our tests."], "structure": {"cell": {"a": 5.604, "b": 11.467, "c": 4.092}, "sites": [["Y", "4c", 0, 0.1457, 0.25], ["Se", "4c", 0, 0.6685, 0.25], ["F", "4c", 0, 0.9425, 0.25]], "relaxed_in": "r²SCAN", "starting_structure": "a calculated one from the Materials Project"}, "values": {"filled_shells": {"Y 4d": {"electrons_per_atom": 1.4, "centre_eV": -3.56, "lower_mark_eV": -10.0, "upper_mark_eV": -0.9}, "Se 4p": {"electrons_per_atom": 4.8, "centre_eV": -1.49, "lower_mark_eV": -2.7, "upper_mark_eV": -0.6}, "F 2p": {"electrons_per_atom": 5.6, "centre_eV": -5.87, "lower_mark_eV": -7.0, "upper_mark_eV": -5.1}}, "shares_within_0.3_eV_of_the_valence_band_top_percent": {"Se 4p": 86, "Y 4d": 11, "F 2p": 2, "the rest": 1}, "shares_within_0.3_eV_of_the_conduction_band_bottom_percent": {"Y 4d": 85, "Se 4p": 6, "F 2p": 3, "the rest": 6}, "shares_of_the_highest_filled_state_percent": {"Se 4p": 88, "Y 4d": 10, "F 2p": 2, "the rest": 1}, "shares_of_the_lowest_empty_state_percent": {"Y 4d": 86, "Se 4p": 9, "F 2p": 1, "the rest": 4}}, "ground_state": {"method": "r²SCAN", "program": "our DFT code", "energy_above_hull_meV_per_atom": 12, "magnetic_order": "none"}, "notes_on_the_results": {"notes": ["The remaining notes are on the crystal's structure and ground state.", "The crystal's relaxation began in space group Pnma with 12 atoms in the primitive cell, and ended within 0.03 Å of the higher symmetry of space group Cmcm."]}, "run_times": {"this_property": ["Our DFT code, r²SCAN single point with density of states (6 atoms, 150 k-points, 1,694-point k-mesh for the density of states): 16 s on 16 vCPUs (AMD EPYC)."]}}